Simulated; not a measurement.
{"formula": "Lu2Mo3O12", "space_group": "C2/c", "property": "spin–orbit splittings at the band edges", "method": {"name": "r²SCAN with spin–orbit coupling", "program": "dft", "known_error": "In our tests on 11 semiconductors with no atom heavier than tellurium, r²SCAN's split-off energies were typically 5% under the measured ones (in Carrier and Wei, arXiv:cond-mat/0403409), while its gaps are usually too narrow, and its spin splittings have had only one test against measurement (Sakano et al., arXiv:1205.3005)."}, "notes": ["The bands, and so the gap, were made self-consistent with spin–orbit coupling, with no atom moved.", "The crystal has an inversion, which with time reversal keeps every level twofold, so no band's spins are split.", "r²SCAN puts lutetium's filled 4f level too high, so it may form the valence top here or mix into it, where a real crystal's doesn't.", "Coordinates of k are in the reciprocal axes of the conventional cell.", "The remaining notes are on the crystal's structure and ground state.", "In a wide-gap oxide of Ti, V, Nb, Ta, Mo or W, the gap in r²SCAN is typically 0 to 15% below the measured edge of absorption, by our tests."], "structure": {"cell": {"a": 7.421, "b": 11.173, "c": 11.193, "beta": 109.12}, "sites": [["Lu", "8f", 0.1669, 0.123, 0.0902], ["Mo", "4e", 0, 0.8716, 0.25], ["Mo", "8f", 0.1492, 0.388, 0.5594], ["O", "8f", 0.0569, 0.4613, 0.9159], ["O", "8f", 0.0515, 0.2809, 0.4439], ["O", "8f", 0.1299, 0.207, 0.8934], ["O", "8f", 0.133, 0.0463, 0.457], ["O", "8f", 0.1729, 0.0381, 0.7205], ["O", "8f", 0.2348, 0.313, 0.7067]], "relaxed_in": "r²SCAN", "starting_structure": "a guess, made by putting other elements into another crystal's structure, and relaxing or resizing it with learned potentials"}, "values": {"r²SCAN_gap_without_the_coupling_eV": 3.49, "r²SCAN_gap_with_the_coupling_eV": 3.49, "valence_top_at": "near k = (0.72, 0, −0.17)", "conduction_bottom_at": "Γ", "valence_spin_splitting_meV": 0, "valence_spin_splitting_coefficient_α_eV_Å": 0, "conduction_spin_splitting_meV": 0, "conduction_spin_splitting_coefficient_α_eV_Å": 0}, "ground_state": {"method": "r²SCAN", "program": "dft", "energy_above_hull_meV_per_atom": 8, "magnetic_order": "none"}, "notes_on_the_results": {"notes": ["Without the coupling, neither edge is a threefold level that lies clear of the other bands, so no split-off energy is given.", "The remaining notes are on the crystal's structure and ground state.", "The crystal lies 8 meV per atom above another structure of this formula, one from the Materials Project in space group Pbcn."]}, "run_times": {"this_property": ["r²SCAN+SOC single point with band energies (34 atoms, 24 k-points, with a search for the band edges over many further k-points): 67 s on 16 vCPUs (AMD EPYC)."]}}